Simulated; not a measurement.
{"formula": "TaSbO5", "space_group": "C2/c", "property": "Seebeck coefficient against doping and temperature", "of": {"carriers": "electrons"}, "method": {"name": "Boltzmann equation at a constant relaxation time, on r²SCAN's bands with spin–orbit coupling", "program": "The DFT code and BoltzTraP2 26.3.1", "known_error": "In our only tests with gaps over 1 eV in r²SCAN, on three oxides and TiCoSb, whose gaps reach 2.2 eV, it fell short of all 14 measured coefficients, typically by a third."}, "notes": ["BoltzTraP2 interpolated the bands from 271 k-points that symmetry leaves distinct, and misses further points near the edges by about 1 meV.", "Each mass is that of one parabolic band with as many electrons and the same conductivity or Seebeck coefficient.", "The values without an axis are for grains of all orientations side by side. In so low a symmetry the axes are the conductivity's principal ones, which are found anew at each doping and temperature.", "While one sign of carrier conducts, the coefficient depends on how the relaxation time changes with energy, and not on its length. The second set of values has scattering in proportion to the density of states, which in doped crystals missed measurements by more, nearly always falling short, and sometimes had the wrong sign.", "The highest power factor is sought among the dopings of 10¹⁷ to 10²¹ per cm³ that give the coefficient the carriers' own sign, and leave the Fermi level within 0.5 eV of the gap.", "Doping only moves the Fermi level in the static crystal's bands, which is crude at 10²¹ per cm³. Phonon drag and polarons are left out, and whether the crystal can be so doped or so heated isn't calculated.", "The remaining notes are on the crystal's structure and ground state.", "In a wide-gap oxide of Ti, V, Nb, Ta, Mo or W, the gap in r²SCAN is typically 0 to 15% below the measured edge of absorption, by our tests."], "caution": "The crystal's structure or ground state is in some doubt; see the notes after the results.", "values": {"net_doping_per_cm3": [1e+18, 1e+19, 1e+20, 1e+21], "seebeck_coefficient_microvolt_per_K": {"300 K": [-509, -313, -137, -49], "600 K": [-609, -412, -224, -89], "900 K": [-673, -475, -282, -120]}, "seebeck_coefficient_with_scattering_by_density_of_states_microvolt_per_K": {"300 K": [-451, -257, -91, -15], "600 K": [-543, -346, -159, -32], "900 K": [-599, -401, -208, -55]}, "seebeck_coefficient_by_axis_microvolt_per_K": {"best conducting": {"300 K": [-515, -320, -144, -44], "600 K": [-613, -415, -225, -77], "900 K": [-667, -469, -275, -102]}, "second": {"300 K": [-510, -314, -139, -57], "600 K": [-617, -420, -233, -103], "900 K": [-688, -490, -298, -137]}, "third": {"300 K": [-493, -297, -116, -43], "600 K": [-584, -387, -199, -91], "900 K": [-655, -458, -268, -130]}}, "conductivity_over_relaxation_time_1e18_per_ohm_m_s": {"300 K": [0.039, 0.39, 3.7, 28], "600 K": [0.035, 0.35, 3.3, 27], "900 K": [0.031, 0.31, 3.0, 25]}, "conductivity_over_relaxation_time_by_axis_1e18_per_ohm_m_s": {"best conducting": {"300 K": [0.055, 0.55, 5.4, 42], "600 K": [0.051, 0.51, 5.0, 39], "900 K": [0.045, 0.45, 4.4, 35]}, "second": {"300 K": [0.039, 0.38, 3.7, 31], "600 K": [0.035, 0.35, 3.4, 31], "900 K": [0.033, 0.33, 3.2, 30]}, "third": {"300 K": [0.024, 0.24, 2.1, 10], "600 K": [0.018, 0.18, 1.6, 10], "900 K": [0.014, 0.14, 1.4, 10]}}, "fermi_level_above_the_conduction_band_bottom_eV": {"300 K": [-0.09, -0.03, 0.06, 0.25], "600 K": [-0.24, -0.12, 0.02, 0.23], "900 K": [-0.41, -0.23, -0.04, 0.21]}, "conductivity_mass_in_electron_masses": {"300 K": [0.72, 0.72, 0.76, 1.0], "600 K": [0.81, 0.81, 0.84, 1.0], "900 K": [0.92, 0.92, 0.94, 1.1]}, "seebeck_mass_in_electron_masses": {"300 K": [1.1, 1.1, 1.2, 1.6], "600 K": [1.2, 1.2, 1.3, 1.6], "900 K": [1.3, 1.3, 1.4, 1.5]}, "highest_power_factor_over_relaxation_time_1e10_W_per_m_K2_s": {"300 K": 7.0, "600 K": 22, "900 K": 37}, "doping_at_that_power_factor_per_cm3": {"300 K": 1e+20, "600 K": 7e+20, "900 K": 7e+20}, "seebeck_coefficient_at_that_power_factor_microvolt_per_K": {"300 K": -137, "600 K": -106, "900 K": -143}, "gap_of_these_bands_eV": 3.25}, "structure": {"cell": {"a": 8.423, "b": 6.19, "c": 7.207, "beta": 115}, "sites": [["Ta", "4e", 0, 0.4673, 0.25], ["Sb", "4a", 0, 0, 0], ["O", "4e", 0, 0.1252, 0.25], ["O", "8f", 0.0129, 0.313, 0.9568], ["O", "8f", 0.2483, 0.4683, 0.3666]], "relaxed_in": "r²SCAN", "starting_structure": "a calculated one from the Alexandria database"}, "ground_state": {"method": "r²SCAN", "program": "dft", "energy_above_hull_meV_per_atom": 13, "magnetic_order": "none"}, "notes_on_the_results": {"notes": ["The bands have a gap of 3.25 eV, against a gap of 3.27 eV without spin–orbit coupling.", "Within 0.3 eV of their bottom, the conduction bands have minima at a point near k = (0, 0.79, 0) (2 valleys) and at a point near k = (0, 0.31, 0) (2 valleys, 0.19 eV higher). Here k is in the reciprocal axes of the conventional cell. Valleys with a barrier of under 15 meV between them count as one.", "The remaining notes are on the crystal's structure and ground state.", "The crystal lies 13 meV per atom above another structure of this formula, one from our own calculations in space group Cc."]}, "run_times": {"this_property": ["r²SCAN+SOC single point with band energies, 3 runs (14 atoms, 60 k-points): from 17 s (bands at 72 k-points) to 31 s (bands at 160 k-points) on 16 vCPUs (AMD EPYC), summing to 66 s.", "BoltzTraP2, band interpolation and Boltzmann transport (14 atoms, 10 bands, 271 irreducible k-points): 7 s on 4 vCPUs (AMD EPYC).", "BoltzTraP2, band interpolation and search for valleys (14 atoms, 10 bands, 271 irreducible k-points): 4 s on 4 vCPUs (AMD EPYC).", "Together these used 18 vCPU-minutes."]}}